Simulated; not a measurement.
{"fragment": "CH3CO", "formula": "C2H3O", "face": "Ir(111)", "about": "Part of a network of reactions for the thermal atomic layer deposition of Ir on itself. The slab was cut from the crystal at rev-vdW-DF2's lattice (a = 3.859 Å), and is 11.1 Å thick, with its lowest 67% of atoms held. In rev-vdW-DF2's tests of this slab with Cl, CO and an adatom, a finer k-mesh than the energies' moved an energy of adsorption by up to 0.02 eV (1.0%), a wider cell (where the site was the same) by 0.05 eV (2.3%), and more held layers by 0.06 eV (2.9%), where the percentages are of those energies' mean size.", "method": "Plane-wave PAW DFT. rev-vdW-DF2 made the structures and vibrations, from starts that learned potentials proposed, and r²SCAN+rVV10, optB88-vdW and RPBE are single points on those structures. optB88-vdW is close kin to rev-vdW-DF2, so their agreement shows little, and RPBE has no dispersion, so it binds large fragments too weakly. A star marks what is adsorbed. Each fragment is alone in its cell on a clean face, where a film that grows is crowded and rough. Energies are electronic, with no zero-point energy unless they say so. The slab is Ir96, with its lowest 64 atoms held, in a cell of 1.03 nm² by 27.5 Å, with a dipole correction. Its k-mesh is 2×2 shifted for structures and 3×3 shifted for energies, which are extrapolated from a Gaussian smearing of 0.2 eV. Each energy had a search for lower electronic states. rev-vdW-DF2's also tested for a magnet, and the other methods have spin only where it found one. Free molecules and solids were relaxed in rev-vdW-DF2 too, in cells and meshes of their own, and each method has one cutoff for them and the slab. Atoms count as bonded within 1.22 times the sum of their covalent radii plus 0.1 Å, and hollows of different stacking aren't told apart. Wavenumbers are with the slab held still, so by the reduced mass the stretch of a bond to one of its atoms is too low, by up to about half where that atom is much the lighter.", "search": "The learned potential PET-MAD relaxed 48 starts, which were made by docking it at random sites. It then tried 32 changes to the lowest. Another learned potential relaxed 96 more starts. DFT relaxed 2 of the proposed structures.", "known_errors": ["Against 9 binding energies of H, O and small molecules on Ru, Rh and Ir, derived from measurements, the mean absolute error was 0.33 eV (29% of the mean size) in rev-vdW-DF2, 0.49 (43%) in r²SCAN+rVV10, 0.33 (29%) in optB88-vdW and 0.29 (25%) in RPBE. In rev-vdW-DF2, all of them were too strong. RPBE's error is mostly that of NH₃ and two alkanes, which it binds too weakly or not at all. In rev-vdW-DF2, 7 differences between them of over 0.2 eV (0.61 on average) were 25% off, and 100% had the right sign. So rev-vdW-DF2 missed our pass mark (0.2 eV and 25%, with differences under 50% off and 85% right in sign). Trends between faces are barely tested. No measured case had a halogen, a precursor or a large ligand, or was on Mo or a compound.", "A random 75 early fragments were searched again, about three times as hard and from another seed. In rev-vdW-DF2 that found a state over 0.1 eV lower (3% of a mean formation energy) in 6 of them, by at most 0.8 eV. The larger ones among them had had about 50 to 65 starts on PET-MAD, where later ones have 112."], "first_starts_that_became_something_else_on_PET-MAD": {"CH2CO* + H*": 2}, "formation_energy_eV": {"reaction": "2 CH4(g) + H2O(g) → CH3CO* + 3.5 H2(g)", "rev-vdW-DF2": 1.29, "r²SCAN+rVV10": 1.37, "optB88-vdW": 1.23, "RPBE": 2.22, "range": "0.99 eV, 65% of their mean size (0.14 eV without RPBE)", "signs": "agree"}, "in_rev-vdW-DF2": {"bonded": "C to 1 Ir; O to 1 Ir", "bonds_to_the_slab_Å": {"C5–Ir(s)": [1.98], "O6–Ir(s)": [2.14]}, "own_bonds_Å": {"C1–H2": 1.1, "C1–H3": 1.1, "C1–H4": 1.1, "C1–C5": 1.5, "C5–O6": 1.27}, "bader_charge_e": -0.19, "bader_charges_e": {"C1": 0.02, "H2": 0.05, "H3": 0.05, "H4": 0.04, "C5": 0.67, "O6": -1.03}, "work_function_eV": {"clean": 5.75, "with_it": 5.17}, "d_band_centre_of_the_bonded_atoms_when_clean_eV": -2.13, "largest_move_of_a_slab_atom_Å": 0.16, "wavenumbers_cm-1": "54 79 158 177 278 388 448 613 925 968 1108 1319 1363 1398 1426 2947 3014 3039", "poses_and_their_eV_above_it_on_the_structures_mesh": [["C to 1 Ir; O to 1 Ir", 0.0], ["C to 2 Ir; O to 1 Ir", 0.22]], "structure_Å": "C1 0.00 0.00 3.24; H2 -0.44 -1.01 3.22; H3 1.09 -0.13 3.27; H4 -0.34 0.55 4.13; C5 -0.37 0.72 1.98; O6 -0.99 1.82 2.09; Ir(s) 0.03 0.08 0.16; Ir(s) -1.34 2.44 0.07"}, "run_times": ["a search for a fragment's poses with the learned potential PET-MAD (102 atoms): 263 s on 16 vCPUs (AMD EPYC).", "relaxations with a learned potential, and not DFT (102 atoms): 15 s on one shared H100.", "rev-vdW-DF2 relaxation of a slab, 3 runs (96 to 102 atoms): 58 to 141 s each on 16 vCPUs (AMD EPYC).", "rev-vdW-DF2 single point on a slab, with a search for lower electronic states, 3 runs (96 to 102 atoms): 30 to 457 s each on 16 vCPUs (AMD EPYC).", "r²SCAN+rVV10 single point on a slab, with a search for lower electronic states, 2 runs (96 to 102 atoms): 206 to 212 s each on 16 vCPUs (AMD EPYC).", "optB88-vdW single point on a slab, with a search for lower electronic states, 2 runs (96 to 102 atoms): 52 to 73 s each on 16 vCPUs (AMD EPYC).", "RPBE single point on a slab, with a search for lower electronic states, 2 runs (96 to 102 atoms): 39 to 60 s each on 16 vCPUs (AMD EPYC).", "rev-vdW-DF2 force constants of an adsorbate by finite differences in the DFT code (102 atoms): 977 s on 16 vCPUs (AMD EPYC)."]}